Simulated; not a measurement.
{"formula": "NaCu3Ru4O12", "space_group": "Im-3", "property": "plasma frequency and Fermi velocity", "method": {"name": "r²SCAN+U (U = 3 eV on Cu)", "program": "The DFT code and BoltzTraP2 26.3.1", "known_error": "In our tests on 28 metals, its plasma frequencies missed the measured ones by 13% in the median and were mostly too high, most of all in the magnets Fe and FeSn, at 1.7 and 2.6 times the measured."}, "notes": ["BoltzTraP2 interpolated the bands from 1087 irreducible k-points. The sums over the Fermi surface are at 300 K, without spin–orbit coupling. The plasma frequency is Drude's, unscreened. All electrons are taken to have one mean free path λ, which isn't calculated. Correlations that make electrons heavier are left out.", "These figures depend on the U, and this method can leave a real Mott insulator metallic.", "These are the figures of the magnetic order that is given, and can change much with that order.", "The remaining notes are on the crystal's structure and ground state.", "r²SCAN+U can choose the wrong magnetic order, or give one to a crystal that really has none."], "caution": "The crystal's structure or ground state is in some doubt; see the notes after the results.", "values": {"plasma_frequency_eV": 2.68, "rms_fermi_velocity_1e5_m_per_s": 3.35, "resistivity_times_mean_free_path_1e-16_ohm_m2": 23.8, "spin_polarisation_of_current_percent": -100}, "structure": {"cell": {"a": 7.396}, "sites": [["Na", "2a", 0, 0, 0], ["Cu", "6b", 0, 0.5, 0.5], ["Ru", "8c", 0.25, 0.25, 0.25], ["O", "24g", 0, 0.1776, 0.3099]], "relaxed_in": "r²SCAN+U (U = 3 eV on Cu)", "starting_structure": "a measured one from the Crystallography Open Database"}, "ground_state": {"method": "r²SCAN+U", "program": "dft", "energy_above_hull_meV_per_atom": 5, "magnetic_order": "ferrimagnetic"}, "notes_on_the_results": {"notes": ["The mean plasma frequency is 0.00 eV for the majority spin and 2.68 eV for the minority spin, which add in squares. In these sums the two spins have 0.00 and 0.25 states per eV and atom. With one relaxation time, the current's spin polarisation is 100%, in favour of the minority spin.", "The remaining notes are on the crystal's structure and ground state.", "The crystal comes out as a metal with its U, which suits insulators: a U favours moments, and an order of charges or orbitals that would open a gap can be missed.", "The ground state leaves out spin–orbit coupling, which is strong on Ru, and can change or remove the moments, and with them the order and any gap."]}, "run_times": {"this_property": ["r²SCAN+U single point with band energies, 11 runs (20 atoms, 8×8×8 k-mesh, spin-polarised): from 24 s (bands at 61 k-points) to 64 s (bands at 320 k-points) on 16 vCPUs (AMD EPYC), summing to 8.1 min.", "BoltzTraP2, band interpolation and Boltzmann transport, 5 runs (20 atoms, 13 bands): from 5 s (35 irreducible k-points) to 19 s (1,087 irreducible k-points) on 4 vCPUs, summing to 44 s.", "Together these used 2.2 vCPU-hours."]}}